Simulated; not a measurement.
{"formula": "InGaF6", "space_group": "P-31c", "property": "relaxed structure and formation energy", "method": {"name": "r²SCAN", "program": "dft", "known_error": "On oxides and halides in our tests, it missed measured formation enthalpies by 0.07 eV per atom and volumes by 1% on average. Its competing phases and elements may have used any of our builds. Put on one zero, their energies agreed within 0.13 meV per atom in nine of ten, but about one magnetic run in fifty ended in another state."}, "notes": ["A learned potential took the relaxation's first steps, and DFT finished it. No distortion of lower symmetry was looked for, except any that an order of spins or orbitals brings, so the crystal may be unstable against one.", "The hull is built from a list of measured and predicted phases of these elements, in the same method. Most of those were relaxed by a learned potential and then loosely by DFT, which in a few left the potential's cell as it was.", "The formation energy is relative to tetragonal In, α-Ga and F₂ molecules.", "The gap of a halide in r²SCAN is typically 25 to 35% too narrow, by our tests."], "values": {"formation_energy_eV_per_atom": -2.853, "energy_above_hull_meV_per_atom": 7, "cohesive_energy_eV_per_atom": 4.17, "band_gap_eV": 5.44, "gap_is_direct": false, "least_direct_gap_eV": 5.51, "density_g_per_cm3": 4.92, "volume_Å3_per_atom": 12.59, "magnetic_order": "none", "dimensions_of_bonding": 3, "is_polar": false, "nearest_neighbours_Å": {"Ga–F": 1.89, "In–F": 2.08}, "neighbours": {"In": "6 F at 2.08 Å [InF₆ octahedron, angles 86 to 97°]", "Ga": "6 F at 1.89 Å [GaF₆ octahedron]", "F": "1 Ga at 1.89 Å and 1 In at 2.08 Å (Ga–F–In 138°)"}, "shortest_distances_of_other_pairs_Å": {"In–Ga": 3.71}, "lowest_mixture_of_other_formulas": [{"formula": "GaF3", "space_group": "R-3c", "share_of_atoms": 0.5, "formation_energy_eV_per_atom": -2.903, "structure_is_from": "the Materials Project"}, {"formula": "InF3", "space_group": "R-3c", "share_of_atoms": 0.5, "formation_energy_eV_per_atom": -2.804, "structure_is_from": "the Materials Project"}], "energy_above_that_mixture_meV_per_atom": 1}, "structure": {"cell": {"a": 4.991, "c": 9.335}, "sites": [["In", "2c", "1/3", "2/3", 0.25], ["Ga", "2b", 0, 0, 0], ["F", "12i", 0.0145, 0.3153, 0.1179]], "relaxed_in": "r²SCAN", "before_relaxation": {"source": "a calculated one from the Alexandria database", "space_group": "P-31c", "cell": {"a": 5.116, "c": 9.459}, "sites": [["In", "2c", "1/3", "2/3", 0.25], ["Ga", "2b", 0, 0, 0], ["F", "12i", 0.0211, 0.3165, 0.1177]]}}, "notes_on_the_results": {"notes": ["Through its 6 F, In shares corners with 6 Ga. Through its 6 F, Ga shares corners with 6 In.", "The crystal lies 7 meV per atom above another structure of this formula, one from Alexandria in space group R-3. That structure has a formation energy of −2.859 eV per atom and 13.1 Å³ per atom, and is listed with 8 atoms in its primitive cell. On its own mesh of k-points, that structure's gap is 5.5 eV in r²SCAN.", "No moments survive from a start with parallel spins.", "The band gap is indirect, from a point near k = (0.67, −0.33, 0.11) to Γ. The least direct gap lies at Γ. Here k is in the reciprocal axes of the conventional cell."]}, "run_times": {"relaxation_and_ground_state": ["The learned potential PET-MAD, first guess at the structure, which DFT may not use (16 atoms): 21 s on 4 vCPUs (AMD EPYC).", "r²SCAN single point, 2 runs (16 atoms): 8 s (48 k-points, spin-polarised) and 13 s (256 k-points) on 4 vCPUs (AMD EPYC).", "r²SCAN relaxation (16 atoms, 48 k-points, 6 steps): 14 s on 4 vCPUs (AMD EPYC).", "r²SCAN single point with band energies, 2 runs (16 atoms, 48 k-points): 7 s (bands at 10 k-points) and 19 s (bands at 55 k-points) on 4 vCPUs (AMD EPYC).", "Together these used 5.5 vCPU-minutes."]}}